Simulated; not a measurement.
{"formula": "PdAs2", "space_group": "C2/c", "property": "effective masses", "method": {"name": "r²SCAN without spin–orbit coupling or phonons, as the bare bands' conductivity masses, averaged over each edge's carriers at 300 K", "program": "The DFT code and BoltzTraP2 26.3.1", "known_error": "In our tests against HSE06 with spin–orbit coupling, r²SCAN's mean masses were 8% off for the electrons of 12 semiconductors and 13% off for the holes of nine, which were mostly too light."}, "notes": ["A carrier's mass is the harmonic mean over directions.", "The distance to the next band is the least at one k-point, among the states within 0.1 eV of the edge.", "Coordinates of k are in the reciprocal axes of the conventional cell."], "caution": "The crystal's structure or ground state is in some doubt; see the notes after the results.", "values": {"electron_mass_mₑ": 0.21, "electron_masses_by_direction_mₑ": {"along b": 0.15, "at 3° from c": 0.19, "at 3° from the normal to the bc plane": 0.43}, "electron_density_of_states_mass_mₑ": 0.79, "effective_density_of_conduction_states_at_300_K_per_cm3": 1.8e+19, "conduction_bottom_at": "near k = (0.28, 0.5, −0.44)", "distance_to_the_next_conduction_band_eV": 0.25, "hole_mass_mₑ": 0.39, "hole_masses_by_direction_mₑ": {"along b": 0.25, "at 16° from the normal to the ab plane": 0.34, "at 16° from a": 1.2}, "hole_density_of_states_mass_mₑ": 1.1, "effective_density_of_valence_states_at_300_K_per_cm3": 3.1e+19, "valence_top_at": "zone-boundary point k = (0.5, 0.5, −0.5)", "distance_to_the_next_valence_band_eV": 0.38}, "structure": {"cell": {"a": 7.159, "b": 6.207, "c": 6.223, "beta": 120.17}, "sites": [["Pd", "4c", 0.25, 0.25, 0], ["As", "8f", 0.1958, 0.1154, 0.3337]], "relaxed_in": "r²SCAN", "starting_structure": "a calculated one from the Alexandria database"}, "ground_state": {"method": "r²SCAN", "program": "dft", "energy_above_hull_meV_per_atom": 14, "magnetic_order": "none"}, "notes_on_the_results": {"notes": ["The remaining notes are on the crystal's structure and ground state.", "The crystal lies 14 meV per atom above another structure of this formula, a measured one (COD 9012346) in space group Pa-3.", "At its size, the gap in r²SCAN is typically 20 to 40% too narrow, by our tests, and can be under half the real one."]}, "run_times": {"this_property": ["r²SCAN single point with band energies, 3 runs (6 atoms, 175 k-points): from 8 s (bands at 1 k-point) to 15 s (bands at 128 k-points) on 4 vCPUs (AMD EPYC), summing to 37 s.", "r²SCAN single point with band energies, 3 runs (6 atoms, 175 k-points): from 7 s to 10 s (both of those: bands at 320 k-points) on 16 vCPUs (AMD EPYC), summing to 27 s.", "BoltzTraP2, band interpolation and Boltzmann transport (6 atoms, 4 bands, 620 irreducible k-points): 12 s on 4 vCPUs (AMD EPYC).", "Together these used 10 vCPU-minutes."]}}